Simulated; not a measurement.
{"property": "capture of carriers at a defect's level", "host": "α-quartz SiO₂", "formula": "SiO2", "space_group": "P3_221", "defect": "C on a site of O next to N on a site of O", "symbol": "C_O–N_O", "level": "(0/-1)", "method": "Every value is calculated by DFT, and not measured, in our plane-wave PAW DFT code. Each is under its method's name: the screened hybrid HSE06; DD-r²SCAN, which is r²SCAN with a share of 1/ε∞ = 0.417 of unscreened exact exchange; the middle-range hybrid HISS; or plain r²SCAN, whose gap is too narrow. The cell has 144 sites, on r²SCAN's lattice, with one mean-value k-point and smooth cutoffs centred on 510 eV (HSE06 and HISS) and 540 eV (DD-r²SCAN and r²SCAN). Each charge's start came from a search of many sites, shapes and spins in r²SCAN and HSE06, on an earlier build. HSE06 relaxed those starts. To find two states that a downhill path joins, one charge's structure is then given the other charge and relaxed. Each method relaxed both states at those spins, and followed each along the line through the minima, with closed shells kept unpolarised. Lower electronic states were searched for at both minima's structures, and not at the other points. The points take a looser SCF tolerance than the default, which moved a test's energy by under 0.2 meV. Where the carrier leaves its orbital on the defect, the difference of the two curves is extended as a straight line. Levels have Kumagai and Oba's correction (Phys. Rev. B 89, 195205), and count from that method's own band edges. The ions beyond the cell are added, as a second vibration that a point charge displaces, to the relaxation energies, Huang–Rhys factors, light, barriers and cross-sections. Cross-sections follow Alkauskas, Yan and Van de Walle (Phys. Rev. B 90, 075202), on each method's anharmonic curves. All take HSE06's electron–phonon coupling with the bands within 26 meV of the edge, uncorrected for the cell's charge, and a point charge's Sommerfeld factor at HSE06's harmonic mean mass. That analysis is by our own code. There is no spin–orbit coupling, dispersion term, vibrational entropy or narrowing of the gap by vibrations.", "lab_check": {"result": "This kind missed most of the marks that were set before it was compared with measurements. Only its levels passed. The figures are HSE06's, mostly for Si, Ge and GaN, and no gate oxide or silicon nitride was checked.", "levels": "Passed in HSE06 and DD-r²SCAN, and missed in the other two. 55 of 57 were found, and missed by 0.13 eV on average (10% of the gap), and by up to 0.67. DD-r²SCAN's missed by 0.13, HISS's by 0.18 and r²SCAN's by 0.28. Differences within a host missed by 0.14 eV, which is 90% of their mean size, though those over 0.2 eV had the right sign in 93% of pairs. The only three in oxides (Ga₂O₃ and ZnO) were all about 0.4 eV too shallow (34 to 71% of their depth). HSE06's gaps of GaN and AlN are 8% too narrow, and the other hybrids' 5 to 16% too wide. Oxides' gaps may be further off.", "relaxation_energies": "Missed. 20 were too large by 0.17 eV on average (53% of the measured mean), as an offset and not a factor, and the other hybrids' were larger still. In GaN about 0.07 eV of that comes from how the measured ones are defined. Changes within a host were good to 28%, and those over 0.1 eV had the right sign in 96% of pairs. Ten phonon energies were 37% too low, largely as they leave out the ions beyond the cell.", "light": "Missed. All 16 energies were too low, by 0.45 eV on average (17%; DD-r²SCAN's missed by 12% and HISS's by 11%) and by up to 1.3 in ZnO, though changes over 0.2 eV within a host all had the right sign. Ten widths in GaN were within 11% on average, but their order was unreliable.", "cross_sections": "Missed badly. 30 of 44 got a value. The 16 that release under three times their relaxation energy were off by a median factor of 10, and by up to 10⁵. The other 14 were off by a median factor of about 6,000, and by up to 10¹⁰ or more, nearly all too low, as were all 7 at attractive centres.", "barriers": "Missed. The cross-sections' own had a value for only 11, which missed by 0.02 eV on average, or as much as their size. Of the 16 classical barriers on the curves, 8 were under 0.1 eV, and the rest were 0.12 to 2.3 eV. So a high barrier or a small cross-section here doesn't show that the real capture is slow."}, "known_error": "A random sample, of 69 levels of 25 defects, was repeated in HSE06 in a cell about twice as large, at one k-point. In gaps over 2 eV the levels moved by 0.3% of the gap on average, the relaxation energies by 1.5% of their mean and the barriers by 5% of theirs. In narrower gaps those were 1.3%, 7% and 27%, the last mostly in a few cases. Cross-sections typically moved under twofold, but at worst by over 10⁵ (in Ge). By the later, fuller set of those repeats, about one in nine distances between the minima, and one in seven Huang–Rhys factors, moved by 10% or more. Searching 26 crossings in all coordinates changed their barriers by about 20% of their mean, and lowered 5 by over 0.1 eV. In a small cell, VASP's HSE06 repeated 172 sums of the two relaxation energies to 0.3% of their mean in the wider gaps, and to 0.5% in the narrower. In one more it ended in another electronic state, and was 55% higher. A barrier that rests on an extended curve is rough. Searching 61 defects again, with three times the random moves, found a lower state at 7 of their 183 stable charges (4%).", "definitions": "Q is the mass-weighted distance along the straight line from the higher charge's minimum (x = 0) to the lower's (x = 1). A charge's relaxation energy is its energy at the other's structure above its own minimum. Its phonon energy is from the cell's curvature along Q about that minimum, and its Huang–Rhys factor counts the phonons in its relaxation. A barrier on the curves is the least classical energy at which the two states meet, with the carrier at its band's edge. Tunnelling or a crossing off the line can make a real activation energy far lower, and a repulsive centre's field adds to it. Marcus's is (released − λ)²/4λ, for the mean relaxation energy λ, where the two are within twofold. A capture is inverted if it releases more than the final charge's relaxation energy. Light's energies are vertical ones, between the level and that band's edge. They're given where they lie in the gap and both charges keep the carrier on the defect, and don't show that it glows. A width is at half height, for a Gaussian. It takes one vibration along the line for all those in the cell, and so is narrower than they would give wherever soft and stiff ones both take part. A cross-section is for direct capture by many phonons alone, into one final structure, and is the coefficient over √(3kT/m), with the density-of-states mass. It leaves out capture through excited or hydrogen-like states, other vibrations, Auger capture and light, so a real one can be far larger. The carrier is taken to be in its band, though many oxides trap holes by themselves. A host's atom between the sites, with an empty site beside it, has sometimes just swung aside by about 1 Å, with its bonds whole. A small v is a vacancy.", "notes_with_values_in_HSE06_unless_they_name_another_method": ["Some of these results are doubtful; see the notes after them."], "band_gap_eV": {"HSE06": 7.82, "DD-r²SCAN": 10.58, "HISS": 8.97, "r²SCAN": 6.61}, "level_above_valence_band_eV": {"HSE06": 5.04, "DD-r²SCAN": 6.96, "HISS": 5.87, "r²SCAN": 4.23}, "distance_between_the_minima_u½Å": {"HSE06": 1.79, "DD-r²SCAN": 1.79, "HISS": 1.78, "r²SCAN": 1.76}, "longest_move_of_an_atom_Å": {"HSE06": 0.12, "DD-r²SCAN": 0.12, "HISS": 0.12, "r²SCAN": 0.12}, "part_of_each_relaxation_energy_from_ions_beyond_the_cell_eV": 0.33, "states": [{"charge": 0, "net_spin_μB": 1, "structure_in_HSE06": "One C lies 0.82 Å from a 2-fold site of O, with 1 N at 1.47 Å and 2 Si at 1.86 to 1.87 Å. One N lies between the sites, with 1 C at 1.47 Å and 2 Si at 1.73 Å. A 2-fold site of O is empty, 2.77 Å from the C and 1.33 Å from the N. Those two atoms are 1.47 Å apart.", "relaxation_energy_eV": {"HSE06": 1.14, "DD-r²SCAN": 1.2, "HISS": 1.19, "r²SCAN": 1.12}, "phonon_energy_meV": {"HSE06": 45, "DD-r²SCAN": 47, "HISS": 46, "r²SCAN": 45}, "Huang_Rhys_factor": {"HSE06": 21.0, "DD-r²SCAN": 21.0, "HISS": 21.0, "r²SCAN": 20.0}}, {"charge": -1, "net_spin_μB": 0, "structure_in_HSE06": "One C lies 0.81 Å from a 2-fold site of O, with 1 N at 1.53 Å and 2 Si at 1.77 to 1.78 Å. One N lies between the sites, with 1 C at 1.53 Å and 2 Si at 1.70 Å. A 2-fold site of O is empty, 2.78 Å from the C and 1.27 Å from the N. Those two atoms are 1.53 Å apart.", "relaxation_energy_eV": {"HSE06": 1.14, "DD-r²SCAN": 1.2, "HISS": 1.19, "r²SCAN": 1.13}, "phonon_energy_meV": {"HSE06": 47, "DD-r²SCAN": 49, "HISS": 49, "r²SCAN": 48}, "Huang_Rhys_factor": {"HSE06": 20.0, "DD-r²SCAN": 20.0, "HISS": 20.0, "r²SCAN": 19.0}}], "electron_capture": {"reaction": "C_O–N_O(0) + e⁻ → C_O–N_O(-1)", "centre": "neutral", "energy_released_eV": {"HSE06": 2.78, "DD-r²SCAN": 3.62, "HISS": 3.11, "r²SCAN": 2.38}, "Marcus's_barrier_eV": {"HSE06": 0.59, "DD-r²SCAN": 1.23, "HISS": 0.77, "r²SCAN": 0.35}, "emitted_light_eV": {"HSE06": 1.64, "DD-r²SCAN": 2.42, "HISS": 1.92, "r²SCAN": 1.25}, "its_width_at_0_K_eV": {"HSE06": 0.65, "DD-r²SCAN": 0.67, "HISS": 0.67, "r²SCAN": 0.65}, "absorbed_light_that_frees_the_carrier_eV": {"HSE06": 3.92, "DD-r²SCAN": 4.82, "HISS": 4.29, "r²SCAN": 3.5}, "doubts_on_the_cross_section": "With the coupling at C_O–N_O(0) instead, HSE06 gives 2.5e-21 cm².", "direct_multiphonon_cross_section_at_300_K_cm²": {"HSE06": 3e-20, "DD-r²SCAN": 2.9e-24, "HISS": 1.6e-21, "r²SCAN": 1.4e-18}, "its_range_among_the_hybrids_in_decades": 4.0, "in_HSE06": {"coupling_eV_per_u½Å": 0.013, "coupling_taken_at": "C_O–N_O(-1)", "Sommerfeld_factor_at_300_K": 1.0, "coefficient_at_300_K_cm³_per_s": 4.9e-13, "cross_section_cm²": {"150 K": 1.6e-20, "450 K": 8.2e-20}, "its_activation_energy_near_300_K_eV": 0.05}}, "hole_capture": {"reaction": "C_O–N_O(-1) + h⁺ → C_O–N_O(0)", "centre": "attractive", "energy_released_eV": {"HSE06": 5.04, "DD-r²SCAN": 6.96, "HISS": 5.87, "r²SCAN": 4.23}, "barrier_on_the_curves_eV": {"HSE06": "over 2.5", "DD-r²SCAN": "over 2.5", "HISS": "over 2.5"}, "Marcus's_barrier_eV": {"HSE06": "over 2.5", "DD-r²SCAN": "over 2.5", "HISS": "over 2.5", "r²SCAN": 2.15}, "emitted_light_eV": {"HSE06": 3.9, "DD-r²SCAN": 5.76, "HISS": 4.68, "r²SCAN": 3.11}, "its_width_at_0_K_eV": {"HSE06": 0.66, "DD-r²SCAN": 0.68, "HISS": 0.68, "r²SCAN": 0.66}, "absorbed_light_that_frees_the_carrier_eV": {"HSE06": 6.18, "DD-r²SCAN": 8.16, "HISS": 7.06, "r²SCAN": 5.36}, "no_cross_section": "No usable electron–phonon coupling was obtained."}, "agreement_between_methods": {"the_level_lies": {"in the gap's upper half": "HSE06, DD-r²SCAN, HISS and r²SCAN"}, "the_lower_barrier_on_the_curves_is": {"the electron's": "HSE06, DD-r²SCAN, HISS and r²SCAN"}, "the_electron's_capture_is": {"inverted": "HSE06, DD-r²SCAN, HISS and r²SCAN"}, "the_hole's_capture_is": {"inverted": "HSE06, DD-r²SCAN, HISS and r²SCAN"}, "range_of_λ_among_the_hybrids_as_percent_of_its_mean": 5}, "atoms_in_HSE06": {"orbital_that_takes_the_carrier": "By Löwdin's projections at x = 0.5 and one k-point, which can make like atoms differ, it has 72% on C1 (mostly p) and 5% on Si3 (mostly p), and 0% on the half of the atoms that is furthest from the defect.", "bonds_and_near_distances_that_change_most_Å_from_0_to_-1": ["Si4–C1 1.869 → 1.776", "Si3–C1 1.859 → 1.774", "C1–N1 1.466 → 1.527", "Si3–O6 1.620 → 1.658", "Si4–O4 1.617 → 1.653", "Si4–O5 1.612 → 1.645"], "columns": "atom | place at x = 0, in Å from the defect's middle | move to x = 1, in Å | moments at x = 0 and 1, in μB | Bader charges likewise", "nearest_atoms": ["C1 | -0.74 -0.95 -0.74 | -0.05 0.01 0.01 | 0.63 0.00 | -1.10 -1.72", "N1 | -0.03 0.11 -0.01 | 0.04 0.02 0.03 | 0.07 0.00 | -1.93 -1.99", "Si1 | 1.36 0.97 -0.56 | 0.00 0.00 0.00 | 0.03 0.00 | 3.31 3.30", "Si2 | -0.95 0.95 1.20 | 0.01 -0.01 -0.02 | 0.03 0.00 | 3.31 3.30", "O1 | 2.53 1.12 0.54 | 0.05 0.03 -0.04 | 0.00 0.00 | -1.68 -1.68", "Si3 | -0.54 -2.72 -0.23 | -0.04 0.09 -0.04 | 0.07 0.00 | 3.24 3.22", "Si4 | -1.95 -0.64 -2.13 | 0.04 -0.01 0.05 | 0.07 0.00 | 3.24 3.21", "O2 | -0.10 1.91 2.18 | -0.02 0.05 -0.02 | 0.00 0.00 | -1.68 -1.68", "O3 | -1.67 -0.19 2.06 | 0.02 0.06 0.08 | 0.01 0.00 | -1.69 -1.69", "O4 | -3.02 0.47 -1.65 | -0.01 0.05 -0.11 | 0.01 0.00 | -1.68 -1.69", "O5 | -1.14 -0.16 -3.44 | -0.08 -0.02 -0.06 | 0.02 0.00 | -1.68 -1.69", "O6 | -1.73 -3.24 0.74 | 0.04 -0.08 0.01 | 0.02 0.00 | -1.68 -1.69"]}, "curves_in_HSE06": {"columns": "x | Q in u½Å | the cell's energy in eV above its own minimum, of C_O–N_O(0) | of C_O–N_O(-1). Brackets mark a point that the curve leaves out, as one charge's electrons are changing their state there or before it, and a dash one that wasn't obtained.", "points": ["-1.91 | -3.42 | 2.592 | 6.029", "-1.38 | -2.48 | 1.391 | 4.215", "-0.89 | -1.60 | 0.592 | 2.744", "-0.42 | -0.76 | 0.135 | 1.596", "0.00 | 0.00 | 0.000 | 0.811", "0.25 | 0.45 | 0.049 | 0.463", "0.50 | 0.90 | 0.197 | 0.209", "0.75 | 1.34 | 0.449 | 0.053", "1.00 | 1.79 | 0.808 | 0.000", "1.41 | 2.52 | 1.631 | 0.146", "1.82 | 3.26 | 2.779 | 0.608", "2.24 | 4.01 | 4.258 | 1.407", "2.67 | 4.78 | 6.137 | 2.607"]}, "host_crystal": {"primitive_cell_Å": ["4.9192 0.0000 0.0000", "-2.4596 4.2602 0.0000", "0.0000 0.0000 5.4160"], "supercell_matrix": [[-2, 1, 0], [-2, -3, 0], [2, 1, 2]], "nearest_image_Å": 13, "means_over_directions_in_r²SCAN": {"optical_permittivity": 2.4, "static_permittivity": 4.5, "mean_longitudinal_optical_phonon_meV": 124}, "masses_of_one_band_and_valley_in_HSE06": {"electron": {"density_of_states": 0.49, "harmonic_mean": 0.49}, "hole": {"density_of_states": 4.2, "harmonic_mean": 3.0}}}, "notes_on_the_results": {"notes_with_values_in_HSE06_unless_they_name_another_method": ["This C_O–N_O(0) lies 0.20 eV above the lowest that was found at that charge, and so is metastable. The level between the two charges' lowest states is at 5.25 eV from the valence band's edge.", "In C_O–N_O(0), N has left its site.", "In C_O–N_O(-1), N has left its site.", "A level that involves a strongly relaxed state can depend on the cell. "]}, "run_times": ["HSE06 relaxation and search for lower electronic states in our DFT code, 4 runs (144 atoms): 16 to 26 s each on one H100.", "HSE06 in our DFT code: both charges' relaxations, the points of both curves, and the searches for lower electronic states (144 atoms): 113 s on one H100.", "HSE06 relaxation of the perfect supercell, and band edges in the primitive cell, in our DFT code (144 atoms): 15 s on one H200.", "HSE06 electron–phonon couplings with the band edges in our DFT code (144 atoms): 106 s on one H100.", "DD-r²SCAN in our DFT code: both charges' relaxations, the points of both curves, and the searches for lower electronic states (144 atoms): 263 s on one H100.", "DD-r²SCAN relaxation of the perfect supercell, and band edges in the primitive cell, in our DFT code (144 atoms): 14 s on one H200.", "HISS in our DFT code: both charges' relaxations, the points of both curves, and the searches for lower electronic states (144 atoms): 190 s on one H100.", "HISS relaxation of the perfect supercell, and band edges in the primitive cell, in our DFT code (144 atoms): 24 s on one H200.", "r²SCAN in our DFT code: both charges' relaxations, the points of both curves, and the searches for lower electronic states (144 atoms): 482 s on 32 vCPUs (Intel Xeon 6975P-C).", "r²SCAN relaxation of the perfect supercell, and band edges in the primitive cell, in our DFT code (144 atoms): 10 s on 32 vCPUs (AMD EPYC)."]}